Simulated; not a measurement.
{"formula": "CdZrF6", "space_group": "Fm-3m", "property": "orbital make-up of the electronic states", "method": {"name": "r²SCAN, with Löwdin's projections of the states", "program": "our DFT code", "known_error": "In our tests on 61 crystals, our DFT code and VASP agreed within 0.05 eV on a centre and 1 point on a share nine times in ten, but another choice of orbitals often changes a share by 10 to 60% of itself, and typically moves a centre by 0.1 eV, or by 0.3 for an early metal's d and 0.7 for a metal's p."}, "notes": ["Our DFT code projects the states on free atoms' orbitals, made orthogonal by Löwdin's method, and our own script averages over energy, so counts and shares are approximate.", "A shell's centre is the mean energy of the middle 80% of its filled states, over all its element's atoms, and its marks are the means around their 10% and 90% points. Its count includes its share of the bonds, so a formally empty shell has one too.", "What a shell has below the lowest energy that is counted, as in the 2s bands of N, O and F, is left out, so its count can be short.", "In our tests against measurement (in arXiv:1505.05245 and arXiv:2007.11150), r²SCAN put the d states of Zn and Cd 1.6 to 3.2 eV too high.", "Energies are from the valence-band top, and states are counted down to −12 eV, or −17 for Cd 4d. A shell may have gaps between its marks, so its centre is a mean and needn't be a level. Weight in a distant band can pull a mark far out, and the centre too.", "The shares of the highest filled and the lowest empty state are means over any states that are degenerate with them. Those within 0.3 eV can differ, since a flatter band nearby can outweigh that state.", "The remaining notes are on the crystal's structure and ground state.", "The gap of a halide in r²SCAN is typically 25 to 35% too narrow, by our tests."], "caution": "Some of these results are doubtful; see the notes after them.", "structure": {"cell": {"a": 8.463}, "sites": [["Cd", "4a", 0, 0, 0], ["Zr", "4b", 0.5, 0.5, 0.5], ["F", "24e", 0.2621, 0, 0]], "relaxed_in": "r²SCAN", "starting_structure": "a calculated one from the Open Quantum Materials Database"}, "values": {"filled_shells": {"Cd 4d": {"electrons_per_atom": 9.9, "centre_eV": -3.93, "lower_mark_eV": -4.8, "upper_mark_eV": -1.0}, "Zr 4d": {"electrons_per_atom": 1.5, "centre_eV": -2.25, "lower_mark_eV": -4.0, "upper_mark_eV": -1.5}, "F 2p": {"electrons_per_atom": 5.6, "centre_eV": -1.33, "lower_mark_eV": -3.3, "upper_mark_eV": -0.4}}, "shares_within_0.3_eV_of_the_valence_band_top_percent": {"F 2p": 74, "Cd 4d": 23, "Zr 4d": 1, "the rest": 3}, "shares_within_0.3_eV_of_the_conduction_band_bottom_percent": {"F 2p": 5, "the rest": 95}, "shares_of_the_highest_filled_state_percent": {"F 2p": 75, "Cd 4d": 23, "the rest": 2}, "shares_of_the_lowest_empty_state_percent": {"F 2p": 3, "the rest": 97}}, "ground_state": {"method": "r²SCAN", "program": "our DFT code", "energy_above_hull_meV_per_atom": 37, "magnetic_order": "none"}, "notes_on_the_results": {"notes": ["The rest of the states lies in shells that aren't named, such as most elements' outer s, or in no orbital, as between the atoms. At the conduction-band bottom it is so large that the named shells are a poor description. Most metals' empty p shells aren't projected on, so their neighbours' counts and shares take in part of that weight."]}, "run_times": {"this_property": ["Our DFT code, r²SCAN single point with density of states (8 atoms, 5×5×5 k-mesh, 12×12×12 k-mesh for the density of states): 10 s on 4 vCPUs (AMD EPYC)."]}}